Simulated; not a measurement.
{"formula": "Y3Ru3Ga8", "space_group": "Immm", "property": "electric field gradients and quadrupole couplings", "method": {"name": "r²SCAN", "program": "dft", "known_error": "In our tests on 74 crystals, 83 quadrupole couplings of various elements lay typically 10% from the measured ones, and within 25% four times in five, though small ones can be far off."}, "notes": ["The gradients are for atoms at rest. Vzz is the tensor's principal value of largest size. A coupling is the size of eQVzz/h, for the isotope's tabulated quadrupole moment Q (Stone, IAEA, INDC(NDS)-0833, 2021). A site's number counts its element's sites in the structure's order."], "caution": "Some of these results are doubtful; see the notes after them.", "structure": {"cell": {"a": 4.164, "b": 9.686, "c": 12.492}, "sites": [["Y", "2a", 0, 0, 0], ["Y", "4i", 0, 0, 0.3332], ["Ru", "2d", 0.5, 0, 0.5], ["Ru", "4h", 0, 0.2292, 0.5], ["Ga", "8l", 0, 0.2856, 0.1194], ["Ga", "8l", 0, 0.3661, 0.3303]], "relaxed_in": "r²SCAN", "starting_structure": "a calculated one from the Alexandria database"}, "values": {"sites": {"Y1": {"Vzz_1e21_V_per_m2": -5.1, "asymmetry": 0.47}, "Y2": {"Vzz_1e21_V_per_m2": 3.99, "asymmetry": 0.45}, "Ru1": {"Vzz_1e21_V_per_m2": -3.06, "asymmetry": 0.48, "isotope": "101Ru", "quadrupole_coupling_size_MHz": 34.0, "highest_NQR_line_MHz": 9.79}, "Ru2": {"Vzz_1e21_V_per_m2": -1.87, "asymmetry": 0.41, "isotope": "101Ru", "quadrupole_coupling_size_MHz": 20.8, "highest_NQR_line_MHz": 6.04}, "Ga1": {"Vzz_1e21_V_per_m2": -4.39, "asymmetry": 0.64, "Vzz_axis": "along a", "isotope": "69Ga", "quadrupole_coupling_size_MHz": 18.1, "highest_NQR_line_MHz": 9.67}, "Ga2": {"Vzz_1e21_V_per_m2": -8.12, "asymmetry": 0.05, "Vzz_axis": "towards a neighbouring Ru", "isotope": "69Ga", "quadrupole_coupling_size_MHz": 33.6, "highest_NQR_line_MHz": 16.8}}}, "ground_state": {"method": "r²SCAN", "program": "dft", "energy_above_hull_meV_per_atom": 47, "magnetic_order": "none"}, "notes_on_the_results": {"notes": ["By Löwdin's projections, Ga1's p orbital along the axis of Vzz holds 0.79 electrons, and the two across it 0.74 each on average; Ga2's p orbital along the axis of Vzz holds 0.81 electrons, and the two across it 0.71 each on average. These counts move charge from anions to cations, so they compare only between sites with like neighbours, and to about 0.03 electron. In our tests an imbalance of under 0.2 electron followed the gradient poorly.", "At Y1, Y2, Ru1 and Ru2, a coarser mesh of k-points may change the gradient by up to a quarter, or by 0.04 × 10²¹ V/m² where it is small."]}, "run_times": {"this_property": ["r²SCAN single point with electric field gradients, 2 runs (14 atoms): 11 s (375 k-points) and 27 s (675 k-points) on 16 vCPUs (Intel Xeon).", "r²SCAN single point (14 atoms, 375 k-points): 14 s on 16 vCPUs (AMD EPYC).", "Together these used 14 vCPU-minutes."]}}